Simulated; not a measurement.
{"step": "Si3H8* → SiH3SiH2* + SiH3*", "covered_by": "CO*, 9 in the cell, or 7.8 a nm²", "face": "NiSi₂(111)", "about": "Part of a network of reactions for the thermal atomic layer deposition of NiSi2 on itself. The slab was cut from the crystal at rev-vdW-DF2's lattice (a = 5.437 Å), and is 10.9 Å thick, with its lowest 50% of atoms held and Si outermost. In rev-vdW-DF2 it had the lowest surface energy of 18 endings of 9 low-index faces that aren't polar, each in its smallest cell, at chemical potentials midway between those of the film's equilibria with its two neighbouring solids. In rev-vdW-DF2's tests of this slab with Cl, CO and an adatom, a finer k-mesh than the energies' moved an energy of adsorption by up to 0.02 eV (2.5%), a wider cell (where the site was the same) by 0.009 eV (1.1%), and more held layers by 0.01 eV (1.2%), where the percentages are of those energies' mean size.", "method": "Plane-wave PAW DFT in our DFT code. rev-vdW-DF2 made the structures and vibrations, from starts that learned potentials proposed, and r²SCAN+rVV10, optB88-vdW and RPBE are single points on those structures. optB88-vdW is close kin to rev-vdW-DF2, so their agreement shows little. RPBE has no dispersion, so it binds large fragments too weakly, to the slab and to each other. A star marks what is adsorbed. Energies are electronic, with no zero-point energy unless they say so. PET-MAD ran with D3 dispersion. The slab is Ni36Si72, with its lowest 54 atoms held, in a cell of 1.15 nm² by 30 Å, with a dipole correction. Its k-mesh is 2×2 shifted for structures and 3×3 shifted for energies, which are extrapolated from a Gaussian smearing of 0.2 eV. Each energy had a search for lower electronic states. rev-vdW-DF2's also tested for a magnet, and the other methods have spin only where it found one. In a bond or a structure the slab's atoms are marked (s) and the layer's (l), and z is from the slab's highest atom under the layer alone. Atoms count as bonded within 1.22 times the sum of their covalent radii plus 0.1 Å, and hollows of different stacking aren't told apart. Wavenumbers are with the slab held still, so by the reduced mass the stretch of a bond to one of its atoms is too low, by up to about half where that atom is much the lighter. The layer is held still too, so the stretch of a heavy atom's bond to one of its light atoms can be several times too low. The layer's copies are spectators, and whatever the equation names is added to them. Every structure has that same count, which stay whole on the slab but are arranged anew, and its energy is taken against the layer alone, as its own search arranged it, which needn't be the lowest way. What is added can squeeze the spectators into the rest of a small cell, which can cost more than on a wide face at this coverage. Only a metal atom that is added, bare or in a complex, may bond to spectators, and not if one of its ligands is their like. Any other bond to one counts as another species, and so as another step. Whether such a layer would form, or last at a process's temperature, isn't tested here. Each reactant and product is at its lowest found, in a cell of its own with the whole layer. But Si3H8* was sought by landing the free molecule, so a lower form may lie behind a barrier. A path may pass through such a form, and the values still count from the given one.", "the_layer_alone_in_rev-vdW-DF2": {"copies_by_their_bonds": {"C to 1 Si": 5, "C to 1 Ni and 1 Si": 4}}, "search": "The learned potential PET-MAD began 36 scans and 80 guesses with the bonds half made, tried tops in 128 further arrangements of the spectators, and refined the lowest. DFT tried 1 of its lowest paths, and a lower one may exist. Moves between sites, of the spectators too, are taken to be faster than the step.", "known_errors": ["Against 15 barriers of small molecules on Ru, Rh, Ir and NiAl, derived from measurements (three are those of functionals that match molecular beams, one of them RPBE), the mean absolute error was 0.41 eV (46% of the mean size) in rev-vdW-DF2, 0.50 (55%) in r²SCAN+rVV10, 0.35 (39%) in optB88-vdW and 0.16 (18%) in RPBE. On average rev-vdW-DF2 put the 7 from the gas 0.56 eV (77%) too low, the 5 splittings on the surface 0.29 eV (31%) too low and the 3 recombinations 0.28 eV (22%) too high. In rev-vdW-DF2, 29 differences between them of over 0.2 eV (0.87 on average) were 58% off, and 86% had the right sign. So rev-vdW-DF2 missed our pass mark (0.2 eV and 25%, with differences under 50% off and 85% right in sign). RPBE met it. Trends between faces are barely tested. No measured case had a halogen, a precursor or a large ligand, or was on Mo or a silicide.", "That check is of clean faces. Among spectators only two values were checked, water's binding among O on Ru and CO's barrier to burning among O on Rh (with 0.44 of a layer, against the measured 0.5), and the mean absolute error was 0.18 eV (20% of the mean size) in rev-vdW-DF2, 0.33 (37%) in r²SCAN+rVV10, 0.18 (21%) in optB88-vdW and 0.27 (30%) in RPBE. These are too few for a pass.", "A lower arrangement may exist. A fragment that is no step's reactant has seldom had such a start.", "Of 161 random states and tops on covered faces, a search twice as long from another seed found one lower by over 0.1 eV for 29 (18%), by 1.12 eV at most, and only a higher one for 25. It found one for 1 of the 2 that had none.", "In 14 random cases with no spin in the narrower cells, VASP's r²SCAN+rVV10 gave the saddles' heights over their two ends within 0.008 eV of this program's on average (1.0% of their mean size), and 0.04 eV at worst."], "outcome": "On the lowest proposed path DFT couldn't converge this step's saddle, so the barrier is only an estimate, which may be too high or too low. The top is no stationary point: DFT relaxed it with its reacting coordinates held where PET-MAD's path was highest, and with springs on any other bond within the adsorbate that was about to part. Its distances from the slab were held too, as a first relaxation slid away from that point or was otherwise unsound. ", "top_above_the_reactants_eV": {"clean": {"rev-vdW-DF2": 0.84, "r²SCAN+rVV10": 0.87, "optB88-vdW": 0.94, "RPBE": 1.05}}, "top_above_the_free_molecule_eV": {"clean": {"rev-vdW-DF2": 0.3, "r²SCAN+rVV10": 0.36, "optB88-vdW": 0.3, "RPBE": 1.35}}, "top_above_the_products_eV": {"clean": {"rev-vdW-DF2": 1.83, "r²SCAN+rVV10": 2.09, "optB88-vdW": 1.91, "RPBE": 1.98}}, "reaction_energy_eV": {"covered": {"r²SCAN+rVV10": -1.05, "signs": "agree"}, "clean": {"rev-vdW-DF2": -1.0, "r²SCAN+rVV10": -1.22, "optB88-vdW": -0.97, "RPBE": -0.93}}, "in_rev-vdW-DF2": {"apart": {"Si3H8*": "it lies clear of the slab", "SiH3SiH2*": "Si to 1 Si", "SiH3*": "Si to 1 Si"}, "at_the_top": {"bonds_to_the_slab_Å": {"Si1–Si(s)": [2.73], "Si5–Si(s)": [2.7], "H7–Si(s)": [1.79]}, "own_bonds_Å": {"Si1–H2": 1.51, "Si1–H4": 1.49, "Si1–Si5": 2.48, "Si5–H6": 1.53, "Si5–H7": 1.57, "Si5–Si8": 2.36, "Si8–H9": 1.49, "Si8–H10": 1.49, "Si8–H11": 1.5}, "bader_charge_e": -0.12, "bader_charges_e": {"Si1": 1.86, "Si8": 2.01}, "work_function_eV": {"the_layer_alone": 5.31, "with_it": 5.28}, "to_the_nearest_spectators_Å": ["H11–O(l) 2.64", "H7–C(l) 2.73", "H3–O(l) 2.75"]}}, "notes": ["In RPBE the reactant lies above the free molecule at this structure, so barriers and rates from that state mean little there."], "doubts": ["Some of these results are doubtful; see the notes after them."], "notes_on_the_results": {"doubts": ["Si3H8*, with the layer, moves an atom of the slab by about 0.87 Å, so it doesn't simply lie on the face as that was cut.", "In rev-vdW-DF2 1 of 4 starts of Si3H8* didn't stay as they were. The lowest of those bonded to a spectator, or changed or pushed off one, 0.02 eV below the given state, which may be short-lived.", "In rev-vdW-DF2 2 of 4 starts of SiH3SiH2* didn't stay as they were. The lowest of those bonded to a spectator, or changed or pushed off one, 0.53 eV below the given state, which may be short-lived.", "The layer itself may not last. In rev-vdW-DF2 a structure of it in which two copies came within bonding distance lay 0.56 eV lower, and was set aside."]}, "run_times": ["a search for a fragment's layers with the learned potential PET-MAD (144 atoms): 4,482 s on 16 vCPUs (AMD EPYC).", "anneals by molecular dynamics, and relaxations with a learned potential, and not DFT (126 atoms): 130 s on one shared H100.", "relaxations with a learned potential, and not DFT (126 atoms): 2 s on one shared H100.", "rev-vdW-DF2 relaxation of a slab in our DFT code, 5 runs (126 atoms): 281 to 708 s each on 16 vCPUs (AMD EPYC, Intel Xeon).", "rev-vdW-DF2 single point on a slab in our DFT code, with a search for lower electronic states, 4 runs (126 to 137 atoms): 54 to 514 s each on 16 vCPUs (AMD EPYC, Intel Xeon).", "a search for a fragment's poses with the learned potential PET-MAD (119 atoms): 942 s on 16 vCPUs (AMD EPYC).", "a search for a step's saddles with the learned potential PET-MAD, 2 runs (119 to 137 atoms): 3,872 to 4,371 s each on 16 vCPUs (AMD EPYC).", "a search for a fragment's poses among spectators with the learned potential PET-MAD (137 atoms): 1,031 s on 16 vCPUs (AMD EPYC).", "rev-vdW-DF2 search for a saddle and its ends in our DFT code, with the learned potential PET-MAD choosing the steps (137 atoms): 2,509 s on 16 vCPUs (Intel Xeon).", "r²SCAN+rVV10 single point on a slab in our DFT code, with a search for lower electronic states, 2 runs (126 to 137 atoms): 183 to 714 s each on 16 vCPUs (AMD EPYC, Intel Xeon).", "optB88-vdW single point on a slab in our DFT code, with a search for lower electronic states, 2 runs (126 to 137 atoms): 143 to 225 s each on 16 vCPUs (Intel Xeon).", "RPBE single point on a slab in our DFT code, with a search for lower electronic states, 2 runs (126 to 137 atoms): 95 to 97 s each on 16 vCPUs (AMD EPYC, Intel Xeon).", "rev-vdW-DF2 relaxation of a held top in our DFT code, with the learned potential PET-MAD choosing the steps (137 atoms): 267 s on 16 vCPUs (Intel Xeon).", "rev-vdW-DF2 force constants of an adsorbate by finite differences in our DFT code, 2 runs (137 atoms): 566 to 770 s each on 16 vCPUs (AMD EPYC)."]}